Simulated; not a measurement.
{"series": "The ions of MoCp2Brₙ, in the gas", "what_changes": "the number of Br ligands, n", "about": "These values are gathered from the members' own records, and the series may have further members that aren't given here. A pair of members is compared in the methods that have both. The methods disagree on it if two put it in opposite orders, each by more than any stated margin, and it's otherwise too close to tell if one is within that margin. Signs are counted likewise. A percentage is null where the mean size is within the margin. Agreement between methods doesn't show that they're right.", "quantities": [{"quantity": "the vertical ionisation energy, in eV", "methods_and_checks": ["Single points in PySCF, in a triple-zeta basis with diffuse functions (quadruple zeta for CCSD(T)), on ωB97X-D3(BJ) structures, with a shared spin–orbit shift and, unless the value is vertical, zero-point energy. A member may never have been made. The check that follows covers only the members that are marked as within it. On 24 measured vertical ionisation energies of transition metals' compounds (d⁰ and d¹⁰ halides and oxides, metallocenes and two carbonyls), ωB97M-V is off by a mean of 0.22 eV (2.3%), which passes the limit of 5% that was set beforehand, as do its trends."], "members": [{"member": "MoCp2", "note": "It's within the check.", "ωB97M-V": 5.93, "PBE0-D3(BJ)": 5.87, "r²SCAN-D4": 5.92, "B2GP-PLYP-D3(BJ)": 5.98}, {"member": "MoCp2Br", "note": "In ωB97M-V, MoCp2Br⁺ at the neutral's structure is a mixture of spins (⟨S²⟩ is 0.32, against 0.00 for a pure singlet), and no energy is corrected for that.", "ωB97M-V": 6.41, "PBE0-D3(BJ)": 6.3, "r²SCAN-D4": 6.23, "B2GP-PLYP-D3(BJ)": 6.32}, {"member": "MoCp2Br2", "ωB97M-V": 6.9, "PBE0-D3(BJ)": 6.69, "r²SCAN-D4": 6.59, "B2GP-PLYP-D3(BJ)": 6.69}], "agreement": {"margin": 0.05, "all methods": {"on_each_member's_sign": {"agree": 3, "disagree": 0}, "on_each_pair's_order": {"agree": 3, "disagree": 0}}, "PBE0-D3(BJ) against ωB97M-V": {"on_each_member's_sign": {"agree": 3, "disagree": 0}, "on_each_pair's_order": {"agree": 3, "disagree": 0}, "mean_difference": -0.127, "mean_absolute_difference_as_percent_of_the_mean_size": 2.0, "mean_absolute_difference_in_changes_between_members_as_percent_of_their_mean_size": 15.5}, "r²SCAN-D4 against ωB97M-V": {"on_each_member's_sign": {"agree": 3, "disagree": 0}, "on_each_pair's_order": {"agree": 3, "disagree": 0}, "mean_difference": -0.167, "mean_absolute_difference_as_percent_of_the_mean_size": 2.6, "mean_absolute_difference_in_changes_between_members_as_percent_of_their_mean_size": 30.9}, "B2GP-PLYP-D3(BJ) against ωB97M-V": {"on_each_member's_sign": {"agree": 3, "disagree": 0}, "on_each_pair's_order": {"agree": 3, "disagree": 0}, "mean_difference": -0.0833, "mean_absolute_difference_as_percent_of_the_mean_size": 1.8, "mean_absolute_difference_in_changes_between_members_as_percent_of_their_mean_size": 26.8}}}, {"quantity": "the adiabatic ionisation energy, in eV", "methods_and_checks": ["Single points in PySCF, in a triple-zeta basis with diffuse functions (quadruple zeta for CCSD(T)), on ωB97X-D3(BJ) structures, with a shared spin–orbit shift and, unless the value is vertical, zero-point energy. A member may never have been made. Each ion has the lowest form that any start reached. Other isomers weren't searched for, and may lie lower. The check that follows covers only the members that are marked as within it. On 23 measured adiabatic ionisation energies of transition metals' compounds (small oxides, carbonyls, Cp compounds and three monofluorides), ωB97M-V is off by a mean of 0.22 eV (2.9%), which passes the limit of 5% that was set beforehand, as do its trends."], "members": [{"member": "MoCp2", "note": "It's within the check.", "ωB97M-V": 5.86, "PBE0-D3(BJ)": 5.81, "r²SCAN-D4": 5.84, "B2GP-PLYP-D3(BJ)": 5.9}, {"member": "MoCp2Br", "note": "The methods disagree on the spin of MoCp2Br⁺: the triplet is lower in PBE0-D3(BJ) and r²SCAN-D4, by up to 0.04 eV. The relaxed MoCp2Br⁺ is taken as the singlet in every method.", "ωB97M-V": 6.32, "PBE0-D3(BJ)": 6.27, "r²SCAN-D4": 6.24, "B2GP-PLYP-D3(BJ)": 6.08}, {"member": "MoCp2Br2", "ωB97M-V": 6.72, "PBE0-D3(BJ)": 6.52, "r²SCAN-D4": 6.43, "B2GP-PLYP-D3(BJ)": 6.5}], "agreement": {"margin": 0.05, "all methods": {"on_each_member's_sign": {"agree": 3, "disagree": 0}, "on_each_pair's_order": {"agree": 3, "disagree": 0}}, "PBE0-D3(BJ) against ωB97M-V": {"on_each_member's_sign": {"agree": 3, "disagree": 0}, "on_each_pair's_order": {"agree": 3, "disagree": 0}, "mean_difference": -0.1, "mean_absolute_difference_as_percent_of_the_mean_size": 1.6, "mean_absolute_difference_in_changes_between_members_as_percent_of_their_mean_size": 17.4}, "r²SCAN-D4 against ωB97M-V": {"on_each_member's_sign": {"agree": 3, "disagree": 0}, "on_each_pair's_order": {"agree": 3, "disagree": 0}, "mean_difference": -0.13, "mean_absolute_difference_as_percent_of_the_mean_size": 2.1, "mean_absolute_difference_in_changes_between_members_as_percent_of_their_mean_size": 31.4}, "B2GP-PLYP-D3(BJ) against ωB97M-V": {"on_each_member's_sign": {"agree": 3, "disagree": 0}, "on_each_pair's_order": {"agree": 3, "disagree": 0}, "mean_difference": -0.14, "mean_absolute_difference_as_percent_of_the_mean_size": 2.6, "mean_absolute_difference_in_changes_between_members_as_percent_of_their_mean_size": 32.6}}}, {"quantity": "the adiabatic electron affinity, in eV", "methods_and_checks": ["Single points in PySCF, in a triple-zeta basis with diffuse functions (quadruple zeta for CCSD(T)), on ωB97X-D3(BJ) structures, with a shared spin–orbit shift and, unless the value is vertical, zero-point energy. A member may never have been made. Each ion has the lowest form that any start reached. Other isomers weren't searched for, and may lie lower. The check that follows covers only the members that are marked as within it. On 36 measured adiabatic electron affinities of transition metals' compounds (mostly oxides and carbonyls, with only two halides), ωB97M-V is off by a mean of 0.20 eV (9.8%), which passes the limit of 12% that was set beforehand, as do its trends."], "members": [{"member": "MoCp2", "note": "It's within the check.", "ωB97M-V": 0.45, "PBE0-D3(BJ)": 0.49, "r²SCAN-D4": 0.5, "B2GP-PLYP-D3(BJ)": 0.76}, {"member": "MoCp2Br", "ωB97M-V": 1.12, "PBE0-D3(BJ)": 1.11, "r²SCAN-D4": 1.12, "B2GP-PLYP-D3(BJ)": 1.27}, {"member": "MoCp2Br2", "note": "MoCp2Br2⁻ has 1 stretched or broken Mo–Br bond (4.76 Å). Without the long bond, its pieces are C10H10BrMo (Hirshfeld charge -0.26) and Br (Hirshfeld charge -0.73). So this value isn't comparable with an intact ion's.", "ωB97M-V": 1.87, "PBE0-D3(BJ)": 1.77, "r²SCAN-D4": 1.78, "B2GP-PLYP-D3(BJ)": 1.52}], "agreement": {"margin": 0.05, "all methods": {"on_each_member's_sign": {"agree": 3, "disagree": 0}, "on_each_pair's_order": {"agree": 3, "disagree": 0}}, "PBE0-D3(BJ) against ωB97M-V": {"on_each_member's_sign": {"agree": 3, "disagree": 0}, "on_each_pair's_order": {"agree": 3, "disagree": 0}, "mean_difference": -0.0233, "mean_absolute_difference_as_percent_of_the_mean_size": 4.4, "mean_absolute_difference_in_changes_between_members_as_percent_of_their_mean_size": 9.9}, "r²SCAN-D4 against ωB97M-V": {"on_each_member's_sign": {"agree": 3, "disagree": 0}, "on_each_pair's_order": {"agree": 3, "disagree": 0}, "mean_difference": -0.0133, "mean_absolute_difference_as_percent_of_the_mean_size": 4.1, "mean_absolute_difference_in_changes_between_members_as_percent_of_their_mean_size": 9.9}, "B2GP-PLYP-D3(BJ) against ωB97M-V": {"on_each_member's_sign": {"agree": 3, "disagree": 0}, "on_each_pair's_order": {"agree": 3, "disagree": 0}, "mean_difference": 0.0367, "mean_absolute_difference_as_percent_of_the_mean_size": 23.5, "mean_absolute_difference_in_changes_between_members_as_percent_of_their_mean_size": 46.5}}}, {"quantity": "the peak of the total cross section for ionisation by electrons, in Å²", "methods_and_checks": ["The binary-encounter-Bethe (BEB) model, on PySCF's Hartree–Fock orbitals with its threshold moved to DFT's ionisation energy, or on G₀W₀'s levels from ωB97X-D3(BJ). Both have core potentials beyond Ne. On 1 measured peak cross section of a transition metal's compound, BEB on Hartree–Fock's levels is off by 0.30 Å² (2.0%), but that is too few to judge."], "members": [{"member": "MoCp2", "BEB on Hartree–Fock's levels": 27.6, "BEB on G₀W₀'s levels": 32.4}, {"member": "MoCp2Br", "BEB on Hartree–Fock's levels": 30.7, "BEB on G₀W₀'s levels": 36.0}, {"member": "MoCp2Br2", "BEB on Hartree–Fock's levels": 34.7, "BEB on G₀W₀'s levels": 40.1}], "agreement": {"BEB on G₀W₀'s levels against BEB on Hartree–Fock's levels": {"on_each_member's_sign": {"agree": 3, "disagree": 0}, "on_each_pair's_order": {"agree": 3, "disagree": 0}, "mean_difference": 5.17, "mean_absolute_difference_as_percent_of_the_mean_size": 16.7, "mean_absolute_difference_in_changes_between_members_as_percent_of_their_mean_size": 8.5}}}, {"quantity": "the mean static electronic polarisability, in Å³", "methods_and_checks": ["ωB97M-V without its VV10 term, in PySCF, with all electrons in x2c-TZVPPall and diffuse functions. The polarisability is the electronic part alone, from the dipole in small static fields. The check that follows covers only the members that are marked as within it. On 16 measured polarisabilities (of hydrides, halides, three metallocenes and OsO4), ωB97M-V is off by a mean of 0.31 Å³ (3.6%), which passes the limit of 6% that was set beforehand, as do its trends."], "members": [{"member": "MoCp2", "ωB97M-V": 20.5}, {"member": "MoCp2Br", "ωB97M-V": 23.6}, {"member": "MoCp2Br2", "ωB97M-V": 26.9}]}]}